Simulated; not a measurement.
{"material": "amorphous SiO₂/largely crystalline HfO₂ with an oxide layer of 75% P and 25% Ba", "family": "dipole layers between amorphous silica and largely crystalline hafnia", "design": {"dopant": "P", "codopant": "Ba", "share": 25}, "added_cations_1e14_per_cm2": {"Ba": 1.81, "P": 5.44}, "method": "Learned potentials made this structure. NEP89 quenched the two films, and PET-MAD relaxed them, and then, with every mass set to 25 u, melted the middle of the stack at 5000 K, held it at 3200 K for 4.5 ps, cooled it to 1400 K in 9 ps and then to 100 K, and relaxed it. r²SCAN at 500 eV (PAW, Γ point, dipole correction) then relaxed it for up to 12 steps, towards 0.12 eV/Å. Atoms tagged 0 stayed where the potentials put them, and those tagged 2 moved as one body. The undoped stacks' and crystalline oxides' values were calculated beforehand in the DFT code, with the same PAW files. A threshold shift is the vacuum step of a blank, which is the same stack with a layer of HfO₂, less this stack's. In trials with P alone, no chain of bonds joined the silica to the hafnia in 3 of 16 cells. The shift of such a cell is that of two separate faces with the oxide between them, and not of a bonded gate stack.", "check_against_measurements": "This method missed its check: for six elements, differences between mean shifts were 0.32 V off, where 0.25 was allowed and predicting no change gives 0.44. That supports a large change's direction, and not its size. The other quantities are unchecked. No measured shift was compared for Ba. No measured shift was compared for P.", "limits": "There is no silicon channel, gate metal or fixed charge, and the layer was put at the interface by hand. The potentials have no explicit long-range electrostatics. PET-MAD's energies favour large dipoles more than r²SCAN's do, so it probably exaggerates differences between layers. The slab's free faces can set its gap. The melt's height is fixed by an assumed volume for each oxide, which the added thickness mostly repeats.", "note": "This is one small glass. Its step scatters from glass to glass by 0.6 to 1.2 V, depending on the layer, so only the mean of many is a prediction. A state's shares are as the DFT code divides it among the atoms, and another division would give other shares.", "zero_of_the_shifts": "The blank only adds HfO₂ to HfO₂, which should shift nothing, yet its vacuum step lies 0.26 ± 0.05 V from that of the stack with no layer, for an unknown cause. So the zero of these shifts is unsure by about that much, and those from the blank were mostly more negative than the measured ones.", "threshold_shift_of_all_cells_V": {"mean": -0.817, "standard_error": 0.097, "cells": 127, "mean_from_the_stack_with_no_layer": -0.553}, "r2SCAN": {"vacuum_step_hafnia_less_silica_eV": -0.434, "slab_gap_eV": 3.918, "highest_filled_state_shares": {"O": 0.92, "Si": 0.0, "Hf": 0.07, "P": 0.0, "Ba": 0.0}, "lowest_empty_state_shares": {"O": 0.39, "Si": 0.0, "Hf": 0.6, "P": 0.01, "Ba": 0.0}, "threshold_shift_V": -1.243, "largest_force_left_eV_per_angstrom": 0.112, "dopants": {"Ba": {"effective_coordination_number": 5.53, "oxygen_bond_angstrom": 2.699, "share_of_its_oxygens_on_Si": 0.0, "share_of_its_oxygens_on_Hf": 0.58}, "P": {"effective_coordination_number": 3.9, "oxygen_bond_angstrom": 1.539, "share_of_its_oxygens_on_Si": 0.08, "share_of_its_oxygens_on_Hf": 0.71}}, "Si_O_Si_bridges": 47, "oxygens_on_one_Si": 2, "O_O_bonds": 0}, "structure_from_the_learned_potentials": {"cell_angstrom": [10.5, 10.5, 30.0], "elements": "O O O O Si O O Si Si Si O O Si O O O O Si Si O O O O O Si Si O Si O O O O O Si Si Si O Si Si Si Si O O O O O O Si O O O O O O O O O O Si Si Si O O Si O O Si O O O Si O O O Hf O O Hf O O O Hf O O Hf O Hf Hf O O O O Hf Hf Hf O O O Hf Hf O O O O O O O Hf Hf Hf Hf O O Hf Hf O O O O Hf O O Hf Hf O Hf O Hf O O O Hf O O O O O O Hf O O O O O O P P P Ba O O P O P P O O O O O O O O O O O O O Ba", "tags": "0100101111100111011011101001101010000000011100100110101000010000011011102121121212222122211211122112222222111111122211111211211212121212222212111111111111111111111111111", "positions_angstrom": [[6.782, 2.084, 7.342], [7.608, 8.171, 10.415], [2.41, 1.189, 8.139], [6.141, 0.869, 5.102], [1.537, 6.761, 12.954], [6.708, 7.78, 6.371], [5.567, 7.554, 11.931], [0.059, 1.092, 11.344], [10.138, 5.437, 9.58], [6.821, 8.608, 11.768], [2.579, 3.416, 12.019], [4.824, 8.987, 5.223], [7.979, 6.825, 6.789], [4.92, 2.102, 11.758], [4.502, 6.252, 9.792], [2.866, 6.973, 11.987], [10.348, 5.186, 8.024], [2.535, 0.33, 9.547], [8.616, 7.174, 9.672], [9.706, 1.882, 7.745], [1.521, 0.909, 10.678], [9.345, 9.611, 14.805], [10.248, 7.055, 10.039], [5.014, 4.557, 7.539], [5.309, 0.77, 10.926], [10.426, 5.354, 6.409], [1.465, 5.712, 5.957], [1.044, 3.91, 11.786], [2.145, 9.317, 9.16], [2.702, 5.34, 8.234], [0.582, 4.362, 10.307], [10.083, 3.88, 5.852], [0.15, 2.558, 12.115], [9.359, 0.531, 8.579], [7.016, 2.098, 5.729], [4.957, 0.007, 5.83], [5.346, 5.989, 5.281], [6.513, 0.741, 8.199], [1.21, 9.049, 7.862], [5.143, 7.518, 5.89], [9.977, 2.309, 6.198], [8.49, 5.522, 9.887], [10.163, 10.411, 12.403], [0.854, 5.296, 12.646], [9.336, 6.486, 5.913], [7.905, 10.429, 8.218], [3.954, 0.184, 10.282], [2.366, 6.455, 7.108], [0.948, 1.643, 5.863], [6.148, 10.1, 11.727], [6.22, 1.223, 9.689], [7.331, 5.355, 6.978], [0.301, 7.914, 13.064], [8.602, 1.874, 5.389], [4.067, 3.647, 9.878], [1.222, 7.476, 7.653], [6.362, 3.542, 5.329], [3.753, 7.246, 6.754], [2.174, 0.802, 6.543], [4.398, 6.505, 11.419], [5.979, 4.816, 6.259], [10.334, 9.829, 8.138], [5.356, 10.391, 7.428], [4.13, 4.898, 8.856], [1.809, 9.721, 6.515], [4.275, 1.594, 19.247], [4.157, 3.536, 11.537], [3.577, 0.885, 5.723], [9.471, 0.958, 10.149], [9.801, 10.158, 17.229], [9.647, 9.12, 13.237], [8.545, 7.534, 8.108], [7.628, 5.533, 23.071], [2.326, 1.803, 21.263], [2.376, 6.652, 23.368], [1.412, 7.348, 19.204], [4.244, 8.256, 16.178], [9.378, 1.401, 23.369], [7.492, 1.45, 18.912], [7.625, 8.059, 22.879], [7.565, 6.281, 19.791], [4.126, 4.069, 24.468], [4.118, 2.812, 22.885], [5.876, 8.025, 24.831], [2.375, 1.404, 23.369], [8.903, 4.144, 17.185], [5.878, 6.651, 23.363], [4.125, 9.318, 24.466], [2.378, 5.218, 24.898], [10.186, 9.318, 19.675], [2.155, 6.66, 14.493], [0.623, 8.059, 22.882], [7.442, 2.861, 20.736], [0.629, 8.56, 17.976], [3.979, 2.929, 20.856], [5.879, 5.217, 24.891], [0.624, 2.81, 22.887], [6.289, 5.994, 17.4], [7.454, 2.776, 17.103], [5.877, 1.401, 23.368], [9.377, 2.774, 24.839], [2.374, 8.025, 24.837], [5.876, 10.465, 24.894], [2.377, 10.467, 24.895], [4.126, 0.286, 23.076], [7.626, 2.809, 22.884], [5.75, 4.09, 20.98], [9.14, 5.087, 18.937], [5.848, 5.483, 19.384], [0.698, 3.091, 20.658], [2.348, 5.722, 19.248], [2.341, 5.985, 16.903], [9.208, 3.898, 20.628], [0.626, 9.314, 24.466], [7.627, 9.314, 24.464], [9.377, 10.464, 24.896], [4.856, 3.407, 13.845], [0.527, 7.566, 16.164], [5.452, 6.953, 21.148], [9.322, 0.579, 19.424], [7.181, 3.907, 18.919], [7.627, 0.284, 23.077], [5.767, 0.015, 19.609], [4.532, 6.351, 16.621], [9.375, 8.022, 24.834], [8.713, 7.895, 20.154], [9.59, 6.708, 21.313], [7.628, 4.067, 24.464], [5.87, 1.425, 21.188], [9.375, 5.216, 24.893], [2.483, 4.312, 20.776], [0.627, 4.066, 24.471], [4.205, 3.935, 18.808], [5.875, 2.777, 24.836], [2.828, 2.422, 17.352], [0.627, 0.283, 23.076], [0.628, 5.531, 23.078], [2.375, 2.776, 24.841], [9.378, 6.65, 23.364], [4.118, 8.061, 22.882], [9.093, 1.414, 21.208], [4.125, 5.535, 23.076], [4.174, 6.487, 18.69], [0.623, 4.625, 19.112], [4.694, 5.011, 11.978], [4.207, 7.851, 21.252], [4.146, 2.567, 18.002], [5.382, 4.32, 14.903], [8.299, 6.164, 15.615], [5.43, 2.339, 17.214], [4.274, 4.385, 16.009], [9.623, 0.345, 15.831], [8.36, 1.221, 16.031], [3.819, 9.613, 16.813], [1.29, 6.276, 15.788], [7.443, 9.533, 19.909], [2.933, 7.03, 21.111], [9.422, 7.115, 18.342], [4.938, 9.892, 17.887], [0.278, 1.832, 19.199], [5.612, 5.855, 14.697], [4.415, 9.182, 20.579], [3.753, 0.153, 15.747], [8.113, 8.58, 12.842], [0.31, 1.077, 15.333], [2.45, 9.407, 17.532], [6.769, 3.811, 15.446], [0.354, 5.172, 15.457], [2.581, 2.218, 14.878]]}, "structure_after_r2SCAN": {"cell_angstrom": [10.5, 10.5, 30.0], "elements": "O O O O Si O O Si Si Si O O Si O O O O Si Si O O O O O Si Si O Si O O O O O Si Si Si O Si Si Si Si O O O O O O Si O O O O O O O O O O Si Si Si O O Si O O Si O O O Si O O O Hf O O Hf O O O Hf O O Hf O Hf Hf O O O O Hf Hf Hf O O O Hf Hf O O O O O O O Hf Hf Hf Hf O O Hf Hf O O O O Hf O O Hf Hf O Hf O Hf O O O Hf O O O O O O Hf O O O O O O P P P Ba O O P O P P O O O O O O O O O O O O O Ba", "tags": "0100101111100111011011101001101010000000011100100110101000010000011011102121121212222122211211122112222222111111122211111211211212121212222212111111111111111111111111111", "positions_angstrom": [[6.782, 2.084, 7.342], [7.524, 8.065, 10.366], [2.41, 1.189, 8.139], [6.141, 0.869, 5.102], [1.537, 6.633, 12.917], [6.708, 7.78, 6.371], [5.56, 7.48, 11.969], [0.065, 1.008, 11.352], [10.082, 5.345, 9.583], [6.805, 8.529, 11.747], [2.554, 3.367, 11.978], [4.824, 8.987, 5.223], [7.979, 6.825, 6.789], [4.864, 2.02, 11.688], [4.53, 6.219, 9.805], [2.871, 6.872, 11.97], [10.348, 5.186, 8.024], [2.541, 0.306, 9.537], [8.572, 7.094, 9.655], [9.706, 1.882, 7.745], [1.533, 0.86, 10.681], [9.398, 9.34, 14.761], [10.186, 6.954, 10.074], [5.014, 4.557, 7.539], [5.305, 0.699, 10.894], [10.426, 5.354, 6.409], [1.465, 5.712, 5.957], [1.006, 3.813, 11.76], [2.146, 9.295, 9.15], [2.702, 5.34, 8.234], [0.489, 4.215, 10.274], [10.083, 3.88, 5.852], [0.137, 2.459, 12.137], [9.359, 0.531, 8.579], [7.016, 2.098, 5.729], [4.957, 0.007, 5.83], [5.346, 5.989, 5.281], [6.513, 0.741, 8.199], [1.21, 9.049, 7.862], [5.143, 7.518, 5.89], [9.977, 2.309, 6.198], [8.426, 5.439, 9.813], [10.191, 10.3, 12.382], [0.786, 5.225, 12.545], [9.336, 6.486, 5.913], [7.905, 10.429, 8.218], [3.971, 0.104, 10.225], [2.366, 6.455, 7.108], [0.948, 1.643, 5.863], [6.135, 10.022, 11.683], [6.226, 1.204, 9.688], [7.331, 5.355, 6.978], [0.342, 7.801, 13.006], [8.602, 1.874, 5.389], [4.051, 3.637, 9.863], [1.222, 7.476, 7.653], [6.362, 3.542, 5.329], [3.753, 7.246, 6.754], [2.174, 0.802, 6.543], [4.407, 6.428, 11.439], [5.979, 4.816, 6.259], [10.334, 9.829, 8.138], [5.356, 10.391, 7.428], [4.13, 4.898, 8.856], [1.809, 9.721, 6.515], [4.33, 1.082, 19.19], [4.14, 3.474, 11.526], [3.577, 0.885, 5.723], [9.476, 0.924, 10.153], [9.839, 9.693, 17.193], [9.674, 8.976, 13.176], [8.545, 7.534, 8.108], [7.636, 4.882, 23.028], [2.343, 1.213, 21.2], [2.384, 6.001, 23.324], [1.447, 6.797, 19.114], [4.288, 7.804, 16.07], [9.386, 0.749, 23.326], [7.478, 0.93, 18.871], [7.634, 7.408, 22.836], [7.56, 5.794, 19.801], [4.134, 3.417, 24.424], [4.126, 2.16, 22.841], [5.884, 7.373, 24.787], [2.384, 0.752, 23.326], [8.934, 3.73, 17.217], [5.886, 5.999, 23.319], [4.133, 8.666, 24.422], [2.387, 4.567, 24.854], [10.205, 8.785, 19.645], [2.139, 6.395, 14.437], [0.631, 7.407, 22.838], [7.454, 2.265, 20.719], [0.618, 8.017, 17.945], [3.99, 2.359, 20.832], [5.887, 4.565, 24.848], [0.632, 2.158, 22.843], [6.326, 5.5, 17.427], [7.482, 2.362, 17.101], [5.885, 0.75, 23.324], [9.385, 2.122, 24.796], [2.382, 7.374, 24.794], [5.884, 9.814, 24.851], [2.385, 9.816, 24.852], [4.134, -0.365, 23.032], [7.634, 2.158, 22.84], [5.767, 3.498, 20.969], [9.16, 4.59, 19.042], [5.873, 4.953, 19.387], [0.72, 2.517, 20.636], [2.372, 5.166, 19.249], [2.395, 5.559, 16.798], [9.221, 3.297, 20.656], [0.634, 8.663, 24.423], [7.635, 8.662, 24.421], [9.385, 9.812, 24.853], [4.874, 3.17, 13.76], [0.427, 6.988, 16.136], [5.438, 6.338, 21.12], [9.311, 0.029, 19.358], [7.228, 3.399, 18.941], [7.635, -0.367, 23.034], [5.776, -0.542, 19.552], [4.576, 5.925, 16.64], [9.384, 7.371, 24.79], [8.751, 7.377, 20.186], [9.619, 6.053, 21.226], [7.636, 3.416, 24.421], [5.874, 0.806, 21.153], [9.383, 4.565, 24.85], [2.508, 3.746, 20.778], [0.635, 3.414, 24.427], [4.217, 3.434, 18.799], [5.883, 2.125, 24.792], [2.857, 1.953, 17.337], [0.635, -0.369, 23.033], [0.636, 4.88, 23.034], [2.383, 2.124, 24.798], [9.386, 5.999, 23.321], [4.126, 7.41, 22.838], [9.076, 0.781, 21.165], [4.133, 4.884, 23.033], [4.188, 5.968, 18.681], [0.637, 4.09, 19.139], [4.706, 4.932, 11.99], [4.208, 7.255, 21.218], [4.182, 2.081, 17.974], [5.451, 3.959, 14.885], [8.387, 5.71, 15.691], [5.456, 1.894, 17.167], [4.344, 3.973, 15.991], [9.697, -0.016, 15.852], [8.437, 0.854, 16.059], [3.806, 9.132, 16.729], [1.334, 5.81, 15.695], [7.448, 8.978, 19.829], [2.925, 6.448, 21.063], [9.419, 6.617, 18.354], [4.895, 9.377, 17.841], [0.25, 1.305, 19.16], [5.721, 5.483, 14.735], [4.442, 8.578, 20.548], [3.756, -0.28, 15.71], [8.135, 8.507, 12.747], [0.39, 0.733, 15.403], [2.426, 8.854, 17.396], [6.804, 3.359, 15.409], [0.532, 4.62, 15.303], [2.617, 1.896, 14.877]]}, "run_times": ["melt and quench of 2 cells with the learned potential PET-MAD, 64 runs (169 atoms): 2,009 to 7,471 s each on 4 vCPUs (AMD EPYC, Intel Xeon).", "r²SCAN relaxation, 128 runs (169 atoms): 152 to 1,384 s each on 16 vCPUs (AMD EPYC, Intel Xeon).", "HSE06 single point, 4 runs (169 atoms): 619 to 763 s each on 16 vCPUs (AMD EPYC)."]}